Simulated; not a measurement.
{"material": "amorphous Zr₆₇Y₃₃ oxide", "family": "amorphous high-κ oxides", "design": {"base": "Zr", "second": "Y", "second_percent": 33, "third": null, "third_percent": 0, "fourth": null, "fourth_percent": 0, "nitrogen": 0}, "nominal_atomic_percent": {"O": 64.73, "Y": 11.64, "Zr": 23.63}, "method": "One cell of this glass, which learned potentials quenched from the melt and DFT then relaxed. One cell's values scatter about the glass's. Springs kept the hot anions from pairing. So fast a quench leaves more disorder than a real glass has, and the composition may really crystallise or unmix. VASP then calculated the cells in r²SCAN+rVV10 at one k-point, without spin. A cell counts as relaxed if no force is over 0.15 eV/Å. A learned potential proposes how the ions follow a strain or a field, and directions in which it slides are pinned. That can leave one cell's modulus a fifth too high. The moduli are Voigt's averages, an upper bound. Neighbours are counted within 1.32 times the cation's usual distance to its three nearest anions, and their means are over the cations. The mean bond length averages each kind of bond's median. The formation energy is from the elements' crystals and molecules, whose runs had their own cutoff and k-meshes, with no correction. The electrons' responses are plain r²SCAN's. The spectrum is of independent electrons on a finer mesh, with the empty bands raised by HSE06's shift. Tauc's line is fitted where α is 30,000 to 200,000 per cm, and no gap is given where it ends well below the cells' lowest transitions. The index is at 633 nm, from ε∞ in a finite field, with that spectrum's dispersion.", "check_against_measurements": {"summary": "Against measurements on dense films and bulk glasses of oxides and oxynitrides, this method's mean error, and its root-mean-square error in a change, were: density 1% low and 5% (45 cases); Young's modulus 18% low and 21% (29 cases); index 1% high and 3% (34 cases); dielectric constant κ 3% low and 37% (76 cases); Tauc gap 13% low and 23% (31 cases, and 1 with no value). Over amorphous materials of all sorts, they were 1% high and 2% for 50 bond lengths, and 1% high and 13% for 53 coordination numbers. No formation energy or thermal conductivity was compared.", "properties": {"density": {"bar": "met", "least_change_taken_as_resolved": "12%"}, "Young's modulus": {"bar": "missed, with an error in a change of 21% (23% among films), against a bar of 11% and 64% for predicting no change", "least_change_taken_as_resolved": "26%"}, "refractive index": {"bar": "missed, with an error in a change of 4.1% among films, against a bar of 3.5% and 19% for predicting no change", "least_change_taken_as_resolved": "7%"}, "dielectric constant κ": {"bar": "missed, with an error in a change of 37% (45% among films), against a bar of 15% and 90% for predicting no change", "least_change_taken_as_resolved": "57%"}, "Tauc gap": {"bar": "missed, with an error in a change of 23%, against a bar of 9% and 39% for predicting no change", "least_change_taken_as_resolved": "26%"}, "mean bond length": {"bar": "missed, with an error in a change of 2.7% among films, against a bar of 2% and 22% for predicting no change", "least_change_taken_as_resolved": "4%"}, "mean coordination number": {"bar": "missed, with an error in a change of 13% (15% among films), against a bar of 10% and 69% for predicting no change", "least_change_taken_as_resolved": "17%"}}}, "known_limit": "In the comparison with measurements, five of nine films with much La or Zr had a calculated κ of 1.6 to 1.8 times the measured one, though two of LaLuO₃ had a third too little. So a rise in κ that comes from adding either may not be real.", "atoms_in_the_cell": {"O": 66, "Y": 12, "Zr": 24}, "density_g_per_cm3": 5.531, "youngs_modulus_gpa": 149.259, "mean_coordination": 6.528, "mean_bond_length_angstrom": 2.188, "formation_energy_ev_per_atom": -3.755, "bulk_modulus_gpa": 129.423, "shear_modulus_gpa": 57.066, "failures": [], "structure_from_the_learned_potential": {"cubic_cell_side_angstrom": 10.902, "positions_angstrom": {"O": [[10.439, 3.976, 2.104], [9.405, 10.137, 6.518], [6.225, 8.599, 6.736], [1.232, 9.297, 0.605], [5.617, 3.561, 9.169], [10.436, 2.962, 10.132], [6.13, 1.559, 1.432], [0.172, 8.452, 8.725], [7.881, 6.215, 5.231], [3.704, 1.735, 0.165], [6.882, 9.616, 1.356], [9.751, 6.24, 0.005], [0.928, 8.335, 5.675], [6.105, 10.716, 10.097], [0.923, 0.292, 6.339], [3.145, 8.681, 3.921], [2.147, 2.633, 7.986], [4.071, 10.014, 0.964], [6.705, 6.517, 8.747], [1.811, 6.85, 2.362], [4.349, 2.652, 2.943], [2.516, 7.35, 7.763], [9.62, 6.79, 2.751], [5.308, 10.701, 3.419], [7.953, 3.237, 2.897], [8.962, 0.693, 1.661], [5.881, 3.787, 4.64], [0.73, 1.452, 1.317], [10.033, 0.524, 9.352], [7.948, 3.238, 6.654], [4.606, 0.909, 8.456], [2.455, 0.016, 2.861], [6.692, 7.208, 0.299], [9.279, 7.084, 7.344], [0.292, 5.654, 5.492], [10.429, 2.38, 7.215], [8.924, 4.55, 8.9], [0.598, 9.025, 3.004], [5.695, 0.066, 6.099], [1.345, 6.525, 10.771], [6.238, 8.062, 4.054], [6.814, 5.695, 2.896], [3.226, 10.369, 5.794], [2.189, 4.129, 2.783], [7.587, 1.228, 4.614], [9.546, 8.969, 0.825], [1.878, 4.03, 10.72], [4.253, 7.404, 5.686], [1.938, 10.766, 8.778], [0.027, 0.613, 3.769], [5.483, 5.424, 6.714], [7.791, 1.885, 10.181], [10.402, 3.23, 4.669], [4.654, 8.817, 9.002], [1.93, 2.542, 4.927], [4.188, 5.846, 9.218], [4.333, 2.496, 6.292], [7.382, 1.109, 7.715], [3.746, 7.593, 0.616], [4.088, 5.521, 3.756], [7.84, 9.328, 8.917], [2.705, 4.794, 6.06], [8.385, 9.561, 3.682], [4.641, 4.823, 0.987], [0.676, 5.127, 8.053], [7.083, 4.149, 0.556]], "Y": [[9.637, 1.219, 5.46], [8.264, 8.465, 5.665], [8.594, 7.433, 9.465], [8.286, 10.648, 10.603], [2.305, 6.669, 4.597], [2.313, 8.434, 9.636], [9.14, 4.905, 3.775], [7.68, 7.745, 2.303], [3.834, 4.097, 7.924], [7.73, 5.313, 7.209], [8.872, 2.89, 0.959], [1.532, 1.846, 10.174]], "Zr": [[2.721, 5.372, 1.127], [10.792, 10.574, 1.904], [2.705, 8.844, 1.98], [10.867, 7.423, 1.319], [6.111, 3.818, 2.41], [6.398, 2.065, 6.0], [5.43, 8.855, 0.049], [3.67, 3.633, 4.565], [0.812, 3.767, 6.285], [4.11, 0.896, 2.038], [0.774, 2.72, 3.038], [2.995, 0.907, 7.224], [8.895, 2.526, 8.539], [5.589, 1.807, 10.217], [4.715, 7.171, 7.684], [1.492, 10.077, 4.681], [4.906, 9.37, 5.01], [0.095, 4.898, 9.953], [7.288, 0.15, 2.882], [5.788, 6.124, 4.703], [0.467, 7.011, 7.154], [5.915, 5.363, 10.353], [10.855, 10.325, 7.956], [6.212, 10.326, 8.008]]}}, "structure_relaxed_by_dft": {"cubic_cell_side_angstrom": 10.899, "positions_angstrom": {"O": [[10.451, 3.983, 2.103], [9.392, 10.132, 6.531], [6.222, 8.592, 6.734], [1.233, 9.295, 0.598], [5.616, 3.577, 9.142], [10.438, 2.952, 10.122], [6.131, 1.543, 1.426], [0.172, 8.444, 8.727], [7.882, 6.21, 5.24], [3.707, 1.742, 0.162], [6.871, 9.62, 1.358], [9.748, 6.231, 0.023], [0.916, 8.339, 5.669], [6.094, 10.723, 10.099], [0.917, 0.3, 6.33], [3.138, 8.672, 3.921], [2.135, 2.648, 7.966], [4.07, 10.007, 0.958], [6.7, 6.52, 8.745], [1.811, 6.841, 2.363], [4.365, 2.641, 2.948], [2.516, 7.348, 7.743], [9.618, 6.787, 2.767], [5.312, 10.694, 3.419], [7.951, 3.217, 2.898], [8.959, 0.701, 1.652], [5.876, 3.8, 4.644], [0.732, 1.446, 1.308], [10.004, 0.517, 9.334], [7.952, 3.239, 6.652], [4.595, 0.922, 8.451], [2.457, 0.022, 2.859], [6.694, 7.2, 0.302], [9.276, 7.083, 7.35], [0.287, 5.648, 5.493], [10.427, 2.373, 7.216], [8.921, 4.554, 8.914], [0.601, 9.012, 2.995], [5.681, 0.07, 6.1], [1.344, 6.527, 10.763], [6.259, 8.065, 4.062], [6.824, 5.692, 2.898], [3.221, 10.372, 5.78], [2.2, 4.117, 2.784], [7.581, 1.223, 4.629], [9.537, 8.956, 0.821], [1.886, 4.031, 10.71], [4.253, 7.4, 5.676], [1.934, 10.77, 8.772], [0.029, 0.604, 3.76], [5.477, 5.427, 6.718], [7.787, 1.894, 10.188], [10.403, 3.22, 4.67], [4.652, 8.819, 8.998], [1.937, 2.521, 4.926], [4.178, 5.862, 9.229], [4.323, 2.5, 6.29], [7.362, 1.114, 7.729], [3.751, 7.58, 0.623], [4.089, 5.526, 3.745], [7.809, 9.314, 8.932], [2.704, 4.794, 6.045], [8.386, 9.578, 3.679], [4.646, 4.807, 0.992], [0.681, 5.123, 8.05], [7.077, 4.138, 0.552]], "Y": [[9.637, 1.212, 5.457], [8.272, 8.457, 5.662], [8.598, 7.43, 9.479], [8.276, 10.65, 10.6], [2.307, 6.659, 4.601], [2.31, 8.422, 9.637], [9.137, 4.898, 3.79], [7.682, 7.749, 2.305], [3.815, 4.121, 7.925], [7.727, 5.312, 7.216], [8.878, 2.899, 0.962], [1.542, 1.845, 10.167]], "Zr": [[2.731, 5.377, 1.119], [10.784, 10.564, 1.893], [2.702, 8.846, 1.977], [10.865, 7.416, 1.337], [6.105, 3.82, 2.408], [6.393, 2.071, 6.008], [5.435, 8.847, 0.05], [3.671, 3.63, 4.558], [0.817, 3.752, 6.29], [4.117, 0.893, 2.027], [0.782, 2.711, 3.035], [2.988, 0.916, 7.204], [8.894, 2.519, 8.54], [5.591, 1.814, 10.199], [4.719, 7.179, 7.675], [1.488, 10.074, 4.673], [4.905, 9.371, 5.001], [0.093, 4.897, 9.951], [7.287, 0.176, 2.879], [5.787, 6.123, 4.704], [0.465, 7.008, 7.146], [5.913, 5.36, 10.347], [10.86, 10.32, 7.955], [6.195, 10.319, 8.009]]}}, "run_times": ["melt and quench on the learned potential PET-MAD-S 1.6 (with VASP's single points, to correct its pressure), 6 runs (102 atoms): 3,459 to 13,391 s each on 4 vCPUs (AMD EPYC, Intel Xeon).", "r²SCAN+rVV10 relaxation in VASP, 6 runs (102 atoms): 459 to 860 s each on 16 vCPUs (AMD EPYC).", "r²SCAN response to a field in VASP, 4 runs (102 atoms): 1,248 to 3,194 s each on 16 vCPUs (AMD EPYC, Intel Xeon).", "r²SCAN+rVV10 force constants in VASP, 4 runs (102 atoms): 544 to 1,211 s each on 16 vCPUs (AMD EPYC, Intel Xeon).", "r²SCAN+rVV10 elastic constants in VASP, 6 runs (102 atoms): 848 to 1,456 s each on 16 vCPUs (AMD EPYC, Intel Xeon).", "HSE06 levels in VASP, 4 runs (102 atoms): 233 to 412 s each on 16 vCPUs (Intel Xeon).", "r²SCAN optical spectrum in VASP, 4 runs (102 atoms): 606 to 1,803 s each on 16 vCPUs (AMD EPYC, Intel Xeon)."]}